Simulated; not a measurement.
{"formula": "Ca7SBr12", "space_group": "R-3", "property": "spin–orbit splittings at the band edges", "method": {"name": "r²SCAN with spin–orbit coupling", "program": "dft", "known_error": "In our tests on 11 semiconductors with no atom heavier than tellurium, r²SCAN's split-off energies were typically 5% under the measured ones (in Carrier and Wei, arXiv:cond-mat/0403409), while its gaps are usually too narrow, and its spin splittings have had only one test against measurement (Sakano et al., arXiv:1205.3005)."}, "notes": ["The bands, and so the gap, were made self-consistent with spin–orbit coupling, with no atom moved.", "The crystal has an inversion, which with time reversal keeps every level twofold, so no band's spins are split.", "Coordinates of k are in the reciprocal axes of the conventional cell.", "The remaining notes are on the crystal's structure and ground state.", "The gap of a halide in r²SCAN+rVV10 is typically 25 to 35% too narrow, by our tests."], "caution": "Some of these results are doubtful; see the notes after them.", "values": {"r²SCAN_gap_without_the_coupling_eV": 4.71, "r²SCAN_gap_with_the_coupling_eV": 4.56, "valence_top_at": "Γ", "conduction_bottom_at": "zone-boundary point k = (0.5, 0.5, 0)", "valence_spin_splitting_meV": 0, "valence_spin_splitting_coefficient_α_eV_Å": 0, "conduction_spin_splitting_meV": 0, "conduction_spin_splitting_coefficient_α_eV_Å": 0}, "structure": {"cell": {"a": 14.726, "c": 10.184}, "sites": [["Ca", "3a", 0, 0, 0], ["Ca", "18f", 0.0454, 0.179, 0.3355], ["S", "3b", 0, 0, 0.5], ["Br", "18f", 0.0267, 0.5867, 0.1608], ["Br", "18f", 0.046, 0.1742, 0.8296]], "relaxed_in": "r²SCAN+rVV10", "starting_structure": "a calculated one from the Alexandria database"}, "ground_state": {"method": "r²SCAN+rVV10", "program": "dft", "energy_above_hull_meV_per_atom": 24, "magnetic_order": "none"}, "notes_on_the_results": {"notes": ["Without the coupling, the valence edge at Γ has three levels within 50 meV. With it, the second pair of levels there lies 41 meV lower than the first, and the third 336 meV lower. The closest fit to one threefold level has a split-off energy of 313 meV. That doesn't count as a value, since without the coupling another level lies only 172 meV beyond them, and may be among those pairs.", "Without the coupling, the conduction edge isn't a threefold level that lies clear of the other bands, so it gets no split-off energy."]}, "run_times": {"this_property": ["r²SCAN single point (20 atoms, 3×3×3 k-mesh): 21 s on 4 vCPUs (Intel Xeon).", "r²SCAN single point (20 atoms, 4×4×4 k-mesh): 6 s on 16 vCPUs (AMD EPYC).", "r²SCAN single point with band energies, 2 runs (20 atoms, 3×3×3 k-mesh): 7 s (bands at 32 k-points) and 11 s (bands at 39 k-points) on 16 vCPUs (AMD EPYC).", "r²SCAN+SOC single point with band energies (20 atoms, 3×3×3 k-mesh, with a search for the band edges over many further k-points): 15 s on 16 vCPUs (AMD EPYC).", "Together these used 12 vCPU-minutes."]}}